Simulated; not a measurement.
{"formula": "Pd3PtS4", "space_group": "P4_2/m", "property": "spin–orbit splittings at the band edges", "method": {"name": "r²SCAN with spin–orbit coupling", "program": "dft", "known_error": "In our tests on 11 semiconductors with no atom heavier than tellurium, r²SCAN's split-off energies were typically 5% under the measured ones (in Carrier and Wei, arXiv:cond-mat/0403409), while its gaps are usually too narrow, and its spin splittings have had only one test against measurement (Sakano et al., arXiv:1205.3005)."}, "notes": ["The bands, and so the gap, were made self-consistent with spin–orbit coupling, with no atom moved.", "The crystal has an inversion, which with time reversal keeps every level twofold, so no band's spins are split.", "The remaining notes are on the crystal's structure and ground state.", "The ground state's two gaps alone don't show whether spin–orbit coupling has inverted the bands.", "With spin–orbit coupling a gap in r²SCAN is usually too narrow, unless the bands are inverted, so it needn't be nearer the real one than the gap without."], "caution": "Some of these results are doubtful; see the notes after them.", "values": {"r²SCAN_gap_without_the_coupling_eV": 0.18, "r²SCAN_gap_with_the_coupling_eV": 0.08, "valence_top_at": "Γ", "conduction_bottom_at": "Γ", "valence_spin_splitting_meV": 0, "valence_spin_splitting_coefficient_α_eV_Å": 0, "conduction_spin_splitting_meV": 0, "conduction_spin_splitting_coefficient_α_eV_Å": 0}, "structure": {"cell": {"a": 6.455, "c": 6.647}, "sites": [["Pd", "2c", 0, 0.5, 0], ["Pd", "4j", 0.47, 0.2549, 0], ["Pt", "2e", 0, 0, 0.25], ["S", "8k", 0.1925, 0.3057, 0.2285]], "relaxed_in": "r²SCAN", "starting_structure": "a calculated one, made by putting other elements into a structure from the Materials Project or the Crystallography Open Database and relaxing it with the learned potential PET-OMat"}, "ground_state": {"method": "r²SCAN", "program": "dft", "energy_above_hull_meV_per_atom": 4, "magnetic_order": "none"}, "notes_on_the_results": {"notes": ["In so narrow a gap the coupling may have inverted the bands, which this calculation doesn't check.", "Without the coupling, neither edge is a threefold level that lies clear of the other bands, so no split-off energy is given.", "The remaining notes are on the crystal's structure and ground state.", "In r²SCAN, a gap as narrow as this crystal's is often half the real one, or less."]}, "run_times": {"this_property": ["r²SCAN+SOC single point with band energies (16 atoms, 54 k-points, with a search for the band edges over many further k-points): 17 s on 16 vCPUs (AMD EPYC)."]}}